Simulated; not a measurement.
{"formula": "Cs2HBr", "space_group": "R3m", "property": "effective masses", "method": {"name": "r²SCAN+rVV10 without spin–orbit coupling or phonons, as the bare bands' conductivity masses, averaged over each edge's carriers at 300 K", "program": "The DFT code and BoltzTraP2 26.3.1", "known_error": "We have no test on bands as narrow as its holes', whose masses depend strongly on the functional, and whose real carriers often hop as small polarons, while in our tests the electrons' masses of 12 semiconductors were 8% off HSE06's."}, "notes": ["A carrier's mass is the harmonic mean over directions.", "The distance to the next band is the least at one k-point, among the states within 0.1 eV of the edge.", "Coordinates of k are in the reciprocal axes of the conventional cell.", "The remaining notes are on the crystal's structure and ground state.", "The gap in r²SCAN+rVV10 is typically 20 to 30% too narrow, by our tests."], "caution": "The crystal's structure or ground state is in some doubt; see the notes after the results.", "structure": {"cell": {"a": 4.655, "c": 24.571}, "sites": [["Cs", "3a", 0, 0, 0], ["Cs", "3a", 0, 0, 0.1902], ["H", "3a", 0, 0, 0.5949], ["Br", "3a", 0, 0, 0.762]], "relaxed_in": "r²SCAN+rVV10", "starting_structure": "a calculated one from the Alexandria database"}, "values": {"electron_mass_mₑ": 0.5, "electron_masses_by_direction_mₑ": {"in the ab plane": 0.53, "along c": 0.45}, "electron_density_of_states_mass_mₑ": 0.49, "effective_density_of_conduction_states_at_300_K_per_cm3": 8.7e+18, "conduction_bottom_at": "zone-boundary point k = (0, 0, 1.5)", "distance_to_the_next_conduction_band_eV": 1.58, "hole_mass_mₑ": 17, "hole_masses_by_direction_mₑ": {"in the ab plane": 16, "along c": 20}, "hole_density_of_states_mass_mₑ": 26, "effective_density_of_valence_states_at_300_K_per_cm3": 3.3e+21, "valence_top_at": "near k = (0.26, 0.26, 0)", "distance_to_the_next_valence_band_eV": 1.4}, "ground_state": {"method": "r²SCAN+rVV10", "program": "dft", "energy_above_hull_meV_per_atom": 51, "magnetic_order": "none"}, "notes_on_the_results": {"notes": ["The remaining notes are on the crystal's structure and ground state.", "Another structure of this formula, one from Alexandria in space group R-3m, lies 11 meV per atom below the crystal."]}, "run_times": {"this_property": ["r²SCAN+rVV10 single point with band energies, 3 runs (4 atoms, 64 k-points): from 10 s (bands at 48 k-points) to 22 s (bands at 170 k-points) on 4 vCPUs (Intel Xeon), summing to 42 s.", "r²SCAN+rVV10 single point with band energies, 2 runs (4 atoms, 64 k-points, bands at 320 k-points): 10 to 21 s each on 16 vCPUs (Intel Xeon).", "BoltzTraP2, band interpolation and Boltzmann transport (4 atoms, 2 bands, 231 irreducible k-points): 3 s on 4 vCPUs (AMD EPYC).", "Together these used 11 vCPU-minutes."]}}